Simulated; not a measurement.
{"formula": "AgBiP2Se6", "space_group": "R-3", "property": "relaxed structure and ground state", "method": {"name": "BLYP", "program": "dft", "in_general": "The crystal is relaxed with density functional theory in a plane-wave PAW code, using BLYP, a GGA functional, with spin. DFT starts from a learned potential's guess (PET-MAD or PET-OMat) where that lies near the starting structure, and from the starting structure too where the guess goes far. A few collinear magnetic orders are tried wherever a moment survives, and the relaxation keeps the starting symmetry unless such an order lowers it. All this is at 0 K, for perfectly ordered crystals, without zero-point energy, spin–orbit coupling, a Hubbard U or long-range dispersion forces.", "caveats": ["Spin–orbit coupling, which is left out, may narrow or close this gap. In our tests on 266 insulators with bismuth, pooled over methods from PBE and r²SCAN to hybrids and G₀W₀, it took 0.45 eV off the gap in the median, and up to 1.7."]}, "caution": "Some of these results are doubtful; see the notes after them.", "values": {"volume_Å3_per_atom": 53.68, "density_g_per_cm3": 2.64, "formation_energy_eV_per_atom": -0.177, "band_gap_eV": 1.27, "least_direct_gap_eV": 1.45, "magnetic_order": "none"}, "structure": {"cell": {"a": 6.961, "c": 76.756}, "sites": [["Ag", "6c", 0, 0, 0.0834], ["Bi", "6c", 0, 0, 0.4167], ["P", "6c", 0, 0, 0.2348], ["P", "6c", 0, 0, 0.2651], ["Se", "18f", -0.0235, 0.3378, 0.607], ["Se", "18f", 0.0279, 0.6711, 0.8928]], "relaxed_in": "BLYP", "starting_structure": "a measured one from the Crystallography Open Database", "before_relaxation": {"space_group": "R-3", "cell": {"a": 6.652, "c": 39.615}, "sites": [["Ag", "6c", 0, 0, 0.0944], ["Bi", "6c", 0, 0, 0.412], ["P", "6c", 0, 0, 0.2221], ["P", "6c", 0, 0, 0.279], ["Se", "18f", 0.0012, 0.3761, 0.6278], ["Se", "18f", 0.0098, 0.6437, 0.8712]]}}, "measured": ["The calculation began from the structure of COD 4327327 (Gave et al., Inorganic Chemistry, 2005, doi:10.1021/ic050357+)."], "notes_on_the_results": {"notes": ["Relaxed AgBiP₂Se₆: space group R-3, 20 atoms in the primitive cell, 53.68 Å³ per atom, 2.64 g/cm³", "Neighbours: Ag has 6 Se at 3.01 Å [AgSe₆ octahedron, angles 87 to 98°]. Bi has 6 Se at 3.04 Å [BiSe₆ octahedron, angles 88 to 96°]. P1 has 3 Se at 2.24 Å and 1 P at 2.33 Å. P2 has 3 Se at 2.24 Å and 1 P at 2.33 Å. Se1 has 1 P at 2.24 Å, 1 Ag at 3.01 Å and 1 Bi at 3.04 Å. Se2 has 1 P at 2.24 Å, 1 Ag at 3.01 Å and 1 Bi at 3.04 Å.", "The strongest bonds, judged by their lengths, form layers.", "DFT ends in this structure both from the starting structure and from a learned potential's guess.", "Formation energy: −0.177 eV per atom, from fcc Ag (space group Fm-3m), rhombohedral Bi (space group R-3m), black P (space group Cmce; measured enthalpies usually start from red P or else from white P, which lies higher) and trigonal Se (space group P3_121).", "Magnetism: no moments survive from a start with parallel spins.", "Band gap (BLYP): 1.27 eV, indirect, from a point near k = (0.67, −0.33, 0.14) to Γ. The least direct gap is 1.45 eV, at a point near k = (0.67, −0.33, 0.14). Spin–orbit coupling, which is left out, may narrow or close this gap. In our tests on 266 insulators with bismuth, pooled over methods from PBE and r²SCAN to hybrids and G₀W₀, it took 0.45 eV off the gap in the median, and up to 1.7. Here k is in the reciprocal axes of the conventional cell."], "on_the_method": {"caveats": ["Its layers, chains or molecules are all but unbound in this functional, so its volume probably depends on where the relaxation stopped."]}}, "run_times": {"this_calculation": ["BLYP single point, 2 runs (20 atoms, 25 k-points, spin-polarised): 13 to 14 s each on 4 vCPUs (AMD EPYC).", "BLYP relaxation, 2 runs (20 atoms): 45 s (16 k-points, 16 steps) and 2.3 min (25 k-points, 29 steps) on 4 vCPUs (AMD EPYC).", "BLYP relaxation, 5 runs (20 atoms): from 5 s (16 k-points, 2 steps) to 85 s (16 k-points, 19 steps) on 16 vCPUs, summing to 1.9 min.", "BLYP single point with band energies, 3 runs (20 atoms, 16 k-points, cell with vacuum): from 49 s (bands at 19 k-points) to 54 s (bands at 30 k-points) on 16 vCPUs (Intel Xeon), summing to 2.6 min.", "Together these used 86 vCPU-minutes."]}}